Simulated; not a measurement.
{"defect": "C in place of N", "passivant": "H", "place": "4.1 Å into the GaN from interface 1, the Ga face, (0001), of GaN under Al₂O₃", "stack": "Al₂O₃ on GaN(0001)", "series": ["H beside an impurity on one N site of GaN (at N93) in a stack of Al₂O₃ on GaN(0001), by the impurity", "H beside C on the N site of GaN in a stack of Al₂O₃ on GaN(0001), by its depth at interface 1, the Ga face, (0001), of GaN under Al₂O₃"], "model": "The clean cell has 285 atoms and is 11.5 × 11.5 Å in the plane. It repeats 13 Å of GaN and 11 Å of amorphous Al₂O₃, with no vacuum. The cell is a periodic stack of 13 Å of GaN(0001), at its own r²SCAN lattice in the plane, and 11 Å of amorphous Al₂O₃, of about 3.2 g/cm³. The channel's two faces have 14 Ga–O, 12 N–Al, 3 N–H and 1 Ga–H bonds. The film has just enough oxygen to close every shell. The learned potentials NEP89 and PET-MAD melted the film and cooled it over about 110 ps, with restraints that kept the faces' chosen bonds, the layers and a small dipole, and hindered its crystallising. It was chosen from several such quenches for a clean gap and a weak field in the channel, in r²SCAN. r²SCAN made and undid 24 defects in it, to let it settle, and relaxed its atoms and its period. A real interface has many local structures, and this is only one model. The disorder of so small a cell leaves a built-in field of about 0.9 V/nm in the film, in HSE06, which shifts its levels with depth. The Al₂O₃ has partly ordered, following the crystal, with its O in five planes, so it is no true glass, though its band edges are taken as the glass's.", "method": "Plane-wave PAW DFT in our DFT code, with waves that fade out about a cutoff of 510 eV and end at 561, the one k-point (¼, ¼, ¼) and 0.01 eV of Gaussian smearing. The meta-GGA r²SCAN and the screened hybrid HSE06 each relaxed all the atoms, at a fixed lattice. The learned potential PET-MAD, which knows no charge, relaxed 52 starts of the bare defect and 84 with the passivant, and proposed their forms. Rough neutral single points, and then the relaxed states' orbitals, suggested which charges could be stable with the Fermi level between about -0.3 and 3.5 eV on HSE06's scale below. No charge past ±4 was tried, nor past ±2 in a cell that differs from the clean one only by an O atom or an added H. r²SCAN relaxed the likeliest forms, and any that were built by rule, with the charge +4, +3, +2, +1, 0 or −1 when bare and +4, +3, +2, +1 or 0 with the passivant. In each charge that the bare defect or the passivated one held, it also relaxed any new form among the lowest two that another learned potential found from those forms and 32 or more distortions. For the bare and the passivated defect that search had two rounds, whose starts and forms are counted together, repeats included. The second had more and other distortions, and handed up to twice as many forms to r²SCAN. HSE06 relaxed the lowest of them, and further starts. Each charge's lowest state was then solved again with a free spin and a search for lower electronic states. A charge counts only if it stays at the defect, and its periodic images are removed by this study's own solution of Komsa and Pasquarello's model for layered dielectrics. The single points are only of the charges that HSE06 holds. So small a cell can't show a shallow level. A layer's band edges are calculated apart, in the same functional on a k-mesh, and lined up by the potential at its inner atoms. They are the bulk material's, and lack a thin layer's confinement, though a monolayer's are those of the lone sheet. A crystal's have r²SCAN's shift from spin–orbit coupling, which nothing else has, and a glass's lie in the tails of its bands. No energy has vibrations or temperature.", "known_errors": "Against 10 measured activation energies of H₂'s reaction with dangling bonds and of the H's loss, with zero-point terms, HSE06 was 0.35 eV off on average (16% of their size). That missed our marks, but beat predicting no change between like cases. The others' mean misses were: HISS 0.36 eV (17%), r²SCAN 0.39 eV (18%). At the Si and Ge of a channel, its barriers counted from H₂ in the gas were on average 0.33 eV too low (21%), and its energies to free an H atom 0.48 eV too high (18%). Some of the measured barriers count from H₂ dissolved in the oxide, which could move that first error by 0.1 eV (6%) either way. Those are all in Si, SiGe, SiC or SiO₂, and no other material's, passivant's or step's energy was checked. r²SCAN's anharmonic X–H stretches were on average 2.6% from 12 measured ones, some of them on free surfaces. That failed our check, as it did no better between like cases than predicting no change. Against 10 measured levels of dangling bonds at Si and SiC under SiO₂, HSE06 was 0.58 eV off on average (28% of the gap). That failed our check, as it did no better between like cases than predicting no change. On Si its +1/0 levels were on average 0.31 eV too low (28%), and its 0/−1 levels 0.13 eV too high (12%). On SiC those of a C adatom over a second-layer C, which may not be the measured centre, were 2.01 eV too high (62%). On the hollow site, which was tried afterwards, its +1/0 level was 0.43 eV too low (13%), and its 0/−1 level 0.92 eV too high (28%). Against 46 measured levels of main-group defects in bulk crystals, placed in the middle of such stacks' channels, HSE06 gave a value for 43, and was 0.13 eV off on average (7% of the gap). That missed our marks, but beat predicting no change between like cases. Against 24 measured levels of transition metals placed likewise, HSE06 was 0.18 eV off on average (13% of the gap). That passed our check. Against 9 measured levels in insulators, which are less surely assigned, HSE06 gave a value for 7, and was 0.54 eV off on average (8% of the insulator's calculated gap), mostly too low. That missed our marks, but beat predicting no change between like cases. Against 36 measured valence offsets at insulators, HSE06 was 0.73 eV off on average (36% of their size), mostly too low. That missed our marks, but beat predicting no change between like cases. HSE06's isotropic hyperfine couplings were a median of 22% from 9 measured ones. That missed our marks, but beat predicting no change between like cases. This stack's HSE06 barrier for holes from GaN into amorphous Al₂O₃, at its (0001) face, is 0.65 eV (60%) under the median of 5 laboratories' measurements, which span 1.4 eV. This stack's HSE06 barrier for holes from GaN into amorphous Al₂O₃, at its (000-1) face, is 0.56 eV (28%) under one laboratory's measurement. This stack's HSE06 barrier for electrons from GaN into amorphous Al₂O₃, at its (0001) face, is 0.40 eV (18%) under one laboratory's measurement. A 4×4 k-mesh moved r²SCAN's formation energies of seven defects by up to 0.03 eV (about 1%) in a stack on Si that is 12 Å wide, and a Si vacancy's by 0.18 eV (about 5%) in one of 11 Å. The search for forms had one round unless the method says two, and it can miss a lower one, above all in a glass. After one round, a harder search put some charge over 0.1 eV lower in r²SCAN in 18 of 70 random defects, by 0.55 eV on average (19% of those formation energies) and up to 1.3. After two, a third round did so in 8 of 50 others, by 0.47 eV on average (23% of those formation energies) and up to 1.0. A state with fewer than two unpaired electrons had our DFT code's light search for lower electronic states, and its standard one lowered none of 180 such states. In 139 defects, VASP's r²SCAN levels on the same structures differed by 0.02 eV on average (0.8% of the first layer's HSE06 gap). In 73 cases drawn at random, a wider search from another seed found a passivated form over 0.1 eV lower in r²SCAN for 21, by up to 3.44 eV (74% of its binding energy). In 69 cases, VASP's r²SCAN binding energy on the same structures differed by 0.03 eV on average (0.5%).", "notes": ["The lone interstitial: In HSE06's charge +1 it brings the new bonds N14–Ga59 and N74–H286. In HSE06's charge −1 it brings the new bonds Ga46–H286, Ga48–H286 and Ga58–H286.", "With the passivant: In charge +1 the atoms ended in different forms in HSE06 and r²SCAN, so part of their difference is one of structure.", "With the passivant: At a level outside the gap of GaN, one of the two charges would in time give its carrier to those bands. It stays at the defect here, since this thin cell's gap is wider or its own atoms hold it."], "conventions": "Edges, levels and orbitals count from each functional's own valence edge of GaN, where that layer comes nearest to the bare defect, though a lone interstitial inside that layer counts from the edge at its own place. A built-in field makes that edge vary with depth, which moves any energy that changes the charge. A binding energy is what it takes to remove the passivant, and a reaction energy is negative where passivation gives energy off. An energy at an edge or at mid-gap has the Fermi level there in GaN, and each defect in its lowest held charge. Atoms keep their numbers in the clean stack, added ones follow those, and z runs across the layers. Each near atom is at its periodic image nearest the defect, so a bond may cross the cell's edge. An IAO charge is an atom's charge in our DFT code's intrinsic atomic orbitals.", "band_edges_eV": {"HSE06": {"GaN": {"valence": 0.0, "conduction": 3.21}, "amorphous Al₂O₃": {"valence": -0.39, "conduction": 5.05}}, "HISS": {"GaN": {"valence": 0.0, "conduction": 4.06}, "amorphous Al₂O₃": {"valence": -0.63, "conduction": 5.87}}, "TASK": {"GaN": {"valence": 0.0, "conduction": 3.11}, "amorphous Al₂O₃": {"valence": -0.23, "conduction": 5.89}}, "r²SCAN": {"GaN": {"valence": 0.0, "conduction": 2.36}, "amorphous Al₂O₃": {"valence": -0.13, "conduction": 4.25}}, "G₀W₀ from HSE06, in the bulk crystal, on HSE06's scale, with no like correction to the defect's levels": {"known_error": "G₀W₀'s edges aren't shown to be better than the hybrids'. It has no vertex terms or vibrations, its gap of Si is 1.41 eV, or 26% over the 1.12 measured at room temperature, and a start from r²SCAN made seven crystals' gaps 6 to 15% narrower.", "GaN": {"valence": -0.8, "conduction": 3.11}}}, "binding_energy_eV": {"against a free H atom": {"with both in charge +1": {"HSE06": 3.22, "HISS": 3.35, "r²SCAN": 2.66}, "with both in charge 0": {"HSE06": 3.37, "HISS": 3.44, "r²SCAN": 3.21}, "at the valence edge": {"HSE06": 3.3, "HISS": 3.35, "r²SCAN": 3.21}, "at mid-gap": {"HSE06": 2.51, "HISS": 2.49, "r²SCAN": 2.4}, "at the conduction edge": {"HSE06": 0.9, "HISS": 0.46, "r²SCAN": 1.22}}, "against interstitial H, as found at one place 5.1 Å into the GaN": {"at the valence edge, where HSE06 gives that the charge +1": {"HSE06": 0.24, "r²SCAN": 0.68}, "at mid-gap, where HSE06 gives that the charge +1": {"HSE06": 1.06, "r²SCAN": 1.06}, "at the conduction edge, where HSE06 gives that the charge −1": {"HSE06": 0.37, "r²SCAN": 0.83}}}, "reaction_energy_at_mid-gap_eV": {"exchanging atoms with H₂ molecules": {"HSE06": -0.24, "HISS": -0.23, "r²SCAN": -0.06}}, "effect on the gap of GaN": {"bare, it has a deep level in the gap; with the passivant, it is neutral across the gap": ["HSE06", "TASK", "r²SCAN"], "bare, it has a deep level in the gap; with the passivant, it has a deep level in the gap": ["HISS"]}, "lowest_held_charges_as_the_Fermi_level_rises_through_that_gap": {"bare": {"HSE06": ["+1", "0", "−1"], "HISS": ["+1", "0", "−1"], "TASK": ["0", "−1"], "r²SCAN": ["0", "−1"]}, "passivated": {"HSE06": ["0"], "HISS": ["+1", "0"], "TASK": ["0"], "r²SCAN": ["0"]}}, "charge_transition_levels_eV": {"bare": {"+1/0": {"HSE06": 0.07, "HISS": 0.34, "TASK": -0.24, "r²SCAN": -0.24}, "0/−1": {"HSE06": 0.74, "HISS": 1.08, "TASK": 0.36, "r²SCAN": 0.37}}, "passivated": {"+1/0": {"HSE06": -0.08, "HISS": 0.24, "TASK": -0.47, "r²SCAN": -0.79}}}, "agreement_of_the_functionals": {"spread_of_the_binding_energy_at_mid-gap": "0.11 eV, or 4% of HSE06's binding energy", "all_give_the_reaction_with_the_elements_one_sign": true}, "bare_at_mid-gap_in_HSE06": [{"charge": "−1", "net_spin_moment_mu_B": 0, "atoms": [{"atom": "C286", "bonds_angstrom": {"Ga109": 1.933, "Ga108": 1.933, "Ga118": 1.939, "Ga78": 1.955}, "bond_angles_degrees": [106.8, 107.7, 108.1, 110.6, 111.2, 112.1], "iao_charge": -0.96}], "new_bonds_angstrom": {"Ga78–C286": 1.95, "Ga108–C286": 1.93, "Ga109–C286": 1.93, "Ga118–C286": 1.94}, "largest_move_of_a_host_atom_angstrom": {"within 5 Å": 0.04, "beyond": 0.05}, "localised_orbitals": [{"eV": 0.28, "spin": "both", "filling": 1.0, "share_on_the_near_atoms": 0.75, "largest_shares": {"C286": 0.33, "Ga78": 0.09, "N63": 0.05, "N64": 0.05}}, {"eV": 0.38, "spin": "both", "filling": 1.0, "share_on_the_near_atoms": 0.8, "largest_shares": {"C286": 0.31, "N103": 0.07, "N97": 0.07, "Ga109": 0.06}}, {"eV": 0.52, "spin": "both", "filling": 1.0, "share_on_the_near_atoms": 0.69, "largest_shares": {"C286": 0.25, "Ga108": 0.06, "N92": 0.06, "N94": 0.06}}], "included_correction_for_periodic_images_eV": 0.11}], "passivated_in_HSE06": [{"charge": "+1", "net_spin_moment_mu_B": 1, "atoms": [{"atom": "C286", "bonds_angstrom": {"H287": 1.098, "Ga118": 2.001, "Ga108": 2.044, "Ga109": 2.112}, "bond_angles_degrees": [77.2, 89.4, 106.2, 112.8, 117.7, 150.9], "iao_charge": -0.72}, {"atom": "H287", "bonds_angstrom": {"C286": 1.098}, "iao_charge": 0.21}], "new_bonds_angstrom": {"Ga108–C286": 2.04, "Ga109–C286": 2.11, "Ga118–C286": 2.0, "C286–H287": 1.1}, "largest_move_of_a_host_atom_angstrom": {"within 5 Å": 0.36, "beyond": 0.04}, "hirshfeld_spins": {"C286": 0.43}, "hyperfine_couplings_MHz": [{"atom": "Ga109", "isotope": "Ga-69", "isotropic": -123.5, "principal_values": [-152.3, -151.6, -66.6]}, {"atom": "C286", "isotope": "C-13", "isotropic": 45.2, "principal_values": [-6.6, -5.0, 147.1]}, {"atom": "Ga78", "isotope": "Ga-69", "isotropic": -101.4, "principal_values": [-113.8, -113.1, -77.4]}, {"atom": "H287", "isotope": "H-1", "isotropic": -34.6, "principal_values": [-61.5, -30.4, -11.8]}], "localised_orbitals": [{"eV": 0.47, "spin": "down", "filling": 0.0, "share_on_the_near_atoms": 0.81, "largest_shares": {"C286": 0.37, "H287": 0.06, "Ga109": 0.06, "N124": 0.06}}], "included_correction_for_periodic_images_eV": 0.1}, {"charge": "0", "net_spin_moment_mu_B": 0, "atoms": [{"atom": "C286", "bonds_angstrom": {"H287": 1.096, "Ga109": 2.016, "Ga108": 2.017, "Ga118": 2.022}, "bond_angles_degrees": [76.7, 77.1, 106.3, 108.0, 115.1, 171.6], "iao_charge": -0.96}, {"atom": "H287", "bonds_angstrom": {"C286": 1.096}, "iao_charge": 0.24}], "new_bonds_angstrom": {"Ga108–C286": 2.02, "Ga109–C286": 2.02, "Ga118–C286": 2.02, "C286–H287": 1.1}, "largest_move_of_a_host_atom_angstrom": {"within 5 Å": 0.12, "beyond": 0.05}, "included_correction_for_periodic_images_eV": 0.0, "near_atoms_angstrom": {"C286": [0.35, -0.35, 0.23], "H287": [-0.36, 0.35, -0.23], "Ga78": [0.49, -0.47, -1.84], "Ga109": [0.95, 1.44, 0.93], "Ga118": [-1.43, -1.0, 0.93], "Ga108": [1.76, -1.68, 0.79], "N94": [-0.43, 2.65, 0.23], "N104": [-2.67, 0.33, 0.21], "N64": [0.89, 1.36, -2.4], "N73": [-1.32, -0.95, -2.4], "Ga119": [-2.19, 2.1, 0.88], "Ga79": [-0.42, 2.63, -1.73], "Ga89": [-2.65, 0.33, -1.75], "N103": [-1.78, -2.76, 0.22], "N97": [2.67, 1.93, 0.19], "Ga138": [0.42, -0.44, 3.28], "N124": [0.92, 1.38, 2.9], "N133": [-1.42, -0.94, 2.89], "N123": [1.79, -1.68, 2.76]}}], "hydrogen's_vibrations_in_r²SCAN": {"charge": "0", "stretches_with_only_that_bond's_atoms_moving_per_cm": [{"bond": "C286–H287", "length_angstrom": 1.095, "with_H": {"harmonic": 3014, "anharmonic_fundamental": 2882}, "with_D": {"harmonic": 2213, "anharmonic_fundamental": 2141}}], "harmonic_modes_of_its_H_with_all_other_atoms_held_per_cm": [699, 817, 2899], "their_zero_point_energy_eV": {"H": 0.274, "D": 0.194}}, "higher_forms_with_the_passivant": {"charge +1": {"HSE06": [{"eV_higher": 0.4, "net_spin_moment_mu_B": 1, "new_bonds_angstrom": {"N73–H287": 1.02, "Ga78–C286": 1.93, "Ga78–H287": 1.85, "Ga108–C286": 2.1, "Ga109–C286": 2.03, "Ga118–C286": 1.99}, "broken_bonds_angstrom": {"N73–Ga78": 2.68}}], "r²SCAN": [{"eV_higher": 0.06, "net_spin_moment_mu_B": 1, "new_bonds_angstrom": {"Ga78–C286": 1.98, "N94–H287": 1.03, "Ga108–C286": 2.02, "Ga109–C286": 1.92, "Ga109–H287": 1.86, "Ga118–C286": 1.98}, "broken_bonds_angstrom": {"N94–Ga109": 2.61}}, {"eV_higher": 0.09, "net_spin_moment_mu_B": 1, "new_bonds_angstrom": {"Ga78–C286": 1.98, "N104–H287": 1.03, "Ga108–C286": 2.02, "Ga109–C286": 1.98, "Ga118–C286": 1.93, "Ga118–H287": 1.85}, "broken_bonds_angstrom": {"N104–Ga118": 2.55}}]}, "charge 0": {"r²SCAN": [{"eV_higher": 0.08, "net_spin_moment_mu_B": 0, "new_bonds_angstrom": {"Ga78–C286": 2.05, "Ga108–C286": 2.01, "Ga109–C286": 2.04, "Ga118–C286": 2.03, "C286–H287": 1.1}}, {"eV_higher": 0.41, "net_spin_moment_mu_B": 0, "new_bonds_angstrom": {"Ga78–C286": 2.0, "Ga108–C286": 1.89, "Ga109–C286": 1.94, "Ga118–C286": 1.95, "N123–H287": 1.03}, "broken_bonds_angstrom": {"Ga108–N123": 2.61}}, {"eV_higher": 0.52, "net_spin_moment_mu_B": 0, "new_bonds_angstrom": {"Ga78–C286": 2.0, "Ga108–C286": 1.94, "Ga109–C286": 1.88, "Ga118–C286": 1.94, "N124–H287": 1.03}, "broken_bonds_angstrom": {"Ga109–N124": 2.76}}, {"eV_higher": 0.58, "net_spin_moment_mu_B": 0, "new_bonds_angstrom": {"Ga78–C286": 1.97, "N103–H287": 1.03, "Ga108–C286": 1.95, "Ga109–C286": 1.97, "Ga118–C286": 1.91, "Ga118–H287": 1.87}, "broken_bonds_angstrom": {"N103–Ga118": 2.66}}, {"eV_higher": 0.66, "net_spin_moment_mu_B": 0, "new_bonds_angstrom": {"Ga78–C286": 1.97, "N92–H287": 1.03, "Ga108–C286": 1.9, "Ga108–H287": 1.86, "Ga109–C286": 1.97, "Ga118–C286": 1.95}, "broken_bonds_angstrom": {"N92–Ga108": 2.62}}, {"eV_higher": 0.7, "net_spin_moment_mu_B": 0, "new_bonds_angstrom": {"N73–H287": 1.01, "Ga78–C286": 1.9, "Ga78–H287": 1.84, "Ga108–C286": 1.96, "Ga109–C286": 1.96, "Ga118–C286": 1.96}, "broken_bonds_angstrom": {"N73–Ga78": 2.79}}]}}, "charges_tried_and_not_held_with_the_passivant": {"HSE06": {"+2": "a hole lay in the stack's own filled states, wholly or in part"}, "r²SCAN": {"+4": "a hole lay in the stack's own filled states, wholly or in part", "+3": "a hole lay in the stack's own filled states, wholly or in part", "+2": "the charge or a change of bonds went elsewhere in the stack"}}, "run_times": ["r²SCAN relaxation in our DFT code, 30 runs (285 to 286 atoms): 75 to 786 s each on 16 vCPUs (AMD EPYC, AMD EPYC 9755, AMD EPYC 9R45, Intel Xeon, Intel Xeon 6975P-C).", "search of the defect's forms with the learned potential PET-MAD, 6 runs (285 to 286 atoms): 175 to 615 s each on 16 vCPUs (AMD EPYC, Intel Xeon).", "r²SCAN single point with a search for lower states in our DFT code, 4 runs (285 to 286 atoms): 141 to 457 s each on 16 vCPUs (AMD EPYC, AMD EPYC 9755, Intel Xeon).", "r²SCAN rough single points on the proposed forms in our DFT code, 19 runs (285 to 286 atoms): 58 to 297 s each on 16 vCPUs (AMD EPYC, AMD EPYC 9755, Intel Xeon, Intel Xeon 6975P-C, Intel Xeon Platinum 8375C).", "r²SCAN relaxation in our DFT code, 57 runs (285 to 286 atoms): 12 to 56 s each on one H100.", "relaxations with a learned potential, and not DFT, 15 runs (285 to 286 atoms): 5 to 20 s each on one shared H100.", "r²SCAN single point with a search for lower states in our DFT code, 5 runs (285 to 286 atoms): 13 to 30 s each on one H100.", "HSE06 relaxation in our DFT code, 4 runs (285 to 286 atoms): 310 to 690 s each on 16 vCPUs (AMD EPYC, Intel Xeon).", "HSE06 single point with a search for lower states in our DFT code, 4 runs (285 to 286 atoms): 611 to 1,440 s each on 32 vCPUs (AMD EPYC, Intel Xeon).", "HSE06 relaxation in our DFT code, 10 runs (285 to 286 atoms): 14 to 71 s each on one H100.", "HSE06 single point with a search for lower states in our DFT code, 5 runs (285 to 286 atoms): 39 to 173 s each on one H100.", "HISS single point with a search for lower states in our DFT code, 5 runs (285 to 286 atoms): 55 to 206 s each on one H100.", "HISS single point with a search for lower states in our DFT code (285 atoms): 607 s on 32 vCPUs (AMD EPYC).", "TASK single point with a search for lower states in our DFT code, 5 runs (285 to 286 atoms): 13 to 38 s each on one H100.", "TASK single point with a search for lower states in our DFT code (285 atoms): 132 s on 16 vCPUs (AMD EPYC).", "r²SCAN displacements of hydrogen in our DFT code (286 atoms): 832 s on 16 vCPUs (AMD EPYC 9755).", "HSE06 relaxation in our DFT code (286 atoms): 382 s on 32 vCPUs (AMD EPYC)."]}